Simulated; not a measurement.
{"formula": "Rb2Pu3S6", "space_group": "C2/m", "property": "magnetic ground state among collinear orders", "method": {"name": "r²SCAN+rVV10", "program": "dft", "known_error": "On compounds of Ce, Yb and the actinides in our tests, it told rightly whether a magnet has a net moment or is an antiferromagnet in 29 of 41, and gave moments to 30 of 43 that have no magnetic order."}, "notes": ["The moments are spins alone, and a site's is that within a sphere whose radius is about 0.4 of its atom's shortest bond.", "A label such as Pu1 counts that element's sites, in the structure's order.", "The values with spin–orbit coupling rest on a further run, with no atom moved and the spins started along c. All the others leave it out. A small change in an actinide's spin doesn't show that the coupling matters little.", "A partly filled 5f shell has several states in r²SCAN, and a calculation can end in one that is up to 0.1 eV per atom above the lowest, with another gap and another ranking of the magnetic orders.", "The moments on plutonium are the spins alone, without the orbital moment, which opposes the spin and is usually as large or larger. The real moments on plutonium, and their order, may be quite different, or they may vanish. With five 5f electrons plutonium's real moment is about 1 μB at most, and with six it is zero, so a larger spin here doesn't mean a larger real moment.", "r²SCAN puts the filled 5f levels of plutonium too high and the empty ones too low, so the real gap may be much wider than r²SCAN's."], "caution": "Some of these results are doubtful; see the notes after them.", "values": {"magnetic_order": "ferromagnetic", "kind_of_order_is_decided_in_this_method": false, "net_moment_μB_per_formula_unit": 14.0, "magnetisation_T": 0.49, "site_moments_μB": {"Pu1": 4.64, "Pu2": 4.43, "S1": -0.1, "S2": -0.09}, "with_spin_orbit": {"sizes_of_spin_moments_μB": {"Pu": {"from": 4.25, "to": 4.45}}, "net_spin_moment_μB_per_formula_unit": 13.56}, "without_it_on_the_same_k_points": {"sizes_of_spin_moments_μB": {"Pu": {"from": 4.43, "to": 4.64}}, "net_spin_moment_μB_per_formula_unit": 14.0}, "list_of_orders": [{"order": "parallel spins", "energy_meV_per_magnetic_atom": 0}, {"order": "spins opposed in none of the Pu2–Pu2 pairs at 4.05 Å, none of the Pu1–Pu2 pairs at 4.09 Å and all of the Pu1–Pu1 pairs at 8.02 Å", "energy_meV_per_magnetic_atom": 0.1}, {"order": "spins opposed in all of the Pu2–Pu2 pairs at 4.05 Å, half of the Pu1–Pu2 pairs at 4.09 Å and none of the Pu1–Pu1 pairs at 8.02 Å", "energy_meV_per_magnetic_atom": 0.8}]}, "structure": {"cell": {"a": 7.09, "b": 12.232, "c": 8.015, "beta": 106.85}, "sites": [["Rb", "4g", 0, 0.1661, 0], ["Pu", "2c", 0, 0, 0.5], ["Pu", "4h", 0, 0.3343, 0.5], ["S", "4i", 0.2719, 0, 0.3129], ["S", "8j", 0.2291, 0.1697, 0.6876]], "relaxed_in": "r²SCAN+rVV10", "starting_structure": "a calculated one from the Alexandria database"}, "ground_state": {"method": "r²SCAN+rVV10", "program": "dft", "energy_above_hull_meV_per_atom": 9}, "notes_on_the_results": {"notes": ["By their coarse meshes of k-points, the list's energies can be several meV off.", "The magnetic order is undecided, since the lowest states are too close to rank with confidence. One of them has opposed spins and no net moment, and the values are for another.", "This is the lowest state found from 15 collinear starts. The list's distances and energies, per Pu, are from rougher runs with fewer k-points, on the structure relaxed from parallel spins. With the full k-points, and relaxed only where that promised a gain, the best other state lies 0.1 meV per Pu higher. The list leaves out further states, from +4.7 up."]}}